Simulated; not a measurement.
{"formula": "BaCo(SeO3)2", "space_group": "C2/c", "property": "magnetic ground state among collinear orders", "method": {"name": "r²SCAN+U (U = 2.3 eV on Co)", "program": "dft", "known_error": "On oxides and halides with a U in our tests, it told rightly whether a magnet has a net moment or is an antiferromagnet in 158 of 184, missed measured ordered moments by 0.3 μB on average, and gave an order to 10 of 11 that really have none. Its competing phases and elements may have used any of our builds. Put on one zero, their energies agreed within 0.13 meV per atom in nine of ten, but about one magnetic run in fifty ended in another state."}, "notes": ["The moments are spins alone, and a site's is that within a sphere whose radius is about 0.4 of its atom's shortest bond.", "A label such as O1 counts that element's sites, in the structure's order.", "In our tests on oxides, the gap in r²SCAN with a U missed measured ones by 0.5 eV on average, and was about as often too wide as too narrow."], "caution": "Some of these results are doubtful; see the notes after them.", "structure": {"cell": {"a": 7.894, "b": 5.291, "c": 15.915, "beta": 95.13}, "sites": [["Ba", "4e", 0, 0.0238, 0.25], ["Co", "4a", 0, 0, 0], ["Se", "8f", 0.1492, 0.4994, 0.4074], ["O", "8f", 0.0386, 0.2232, 0.9034], ["O", "8f", 0.0094, 0.2831, 0.0844], ["O", "8f", 0.1843, 0.4678, 0.3057]], "relaxed_in": "r²SCAN+U (U = 2.3 eV on Co)", "starting_structure": "a calculated one from the Open Quantum Materials Database"}, "values": {"magnetic_order": "antiferromagnetic", "kind_of_order_is_decided_in_this_method": true, "net_moment_μB_per_formula_unit": 0.0, "site_moments_μB": {"Co": [2.53, -2.53], "O1": [0.03, -0.03], "O2": [0.04, -0.04]}, "list_of_orders": [{"order": "spins opposed in half of the Co–Co pairs at 4.75 Å and half at 7.96 Å", "energy_meV_per_magnetic_atom": -4.8}, {"order": "the ground state's order (spins opposed in half of the Co–Co pairs at 4.75 Å and none at 7.96 Å)", "energy_meV_per_magnetic_atom": -4.6}, {"order": "spins opposed in half of the Co–Co pairs at 4.75 Å and all at 7.96 Å", "energy_meV_per_magnetic_atom": -4.5}, {"order": "spins opposed in none of the Co–Co pairs at 4.75 Å and all at 7.96 Å", "energy_meV_per_magnetic_atom": 0.0}, {"order": "parallel spins", "energy_meV_per_magnetic_atom": 0}, {"order": "spins opposed in all of the Co–Co pairs at 4.75 Å and all at 7.96 Å", "energy_meV_per_magnetic_atom": 0.6}]}, "ground_state": {"method": "r²SCAN+U", "program": "dft", "energy_above_hull_meV_per_atom": 44}, "notes_on_the_results": {"notes": ["By their coarse meshes of k-points, the list's energies can be several meV off.", "The crystal lies 44 meV per atom above another structure of this formula, one from the Materials Project in space group Pnma.", "Spins are opposed in half of the Co–Co pairs at 4.75 Å and in all at 5.29 Å. The spins form alternating (110) layers, 4.4 Å apart.", "No state is clearly lower than this one, of those found from 11 collinear starts. The list's distances and energies, per Co, are from rougher runs with fewer k-points, on the structure relaxed from parallel spins. With the full k-points, and relaxed only where that promised a gain, this state lies 4.5 meV per Co below parallel spins. Relaxing this order promised next to no gain, so its structure is the one to which the parallel start relaxed. The list leaves out further states, from 0.0 up.", "The electrons with a U may settle in several states, and this is the lowest that a search found in this cell."]}}